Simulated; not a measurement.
{"formula": "Na3Np2TaN6", "space_group": "C2/m", "property": "refractive index and optical absorption", "method": {"name": "r²SCAN by independent particles, moved to HSE06's gap, without excitons, local fields, phonons or spin–orbit coupling", "program": "dft", "known_error": "We have no test on magnets, and in our tests on 54 other crystals with direct gaps over 1.2 eV, it missed the refractive index measured below the gap by 3% on average."}, "notes": ["Spin–orbit coupling, which is left out, splits a partly filled f shell, and may change the gap and this spectrum markedly.", "The onsets share the error of HSE06's gap. We have no test on such magnets, and in our tests on four magnetic dioxides of actinides HSE06 missed the measured gap by 0.3 eV on average.", "The remaining notes are on the crystal's structure and ground state.", "A partly filled 5f shell has several states in r²SCAN, and a calculation can end in one that is up to 0.1 eV per atom above the lowest, with another gap and another ranking of the magnetic orders.", "The ground state's moments on neptunium are the spins alone, without the orbital moments that spin–orbit coupling brings. The real moments on neptunium, and their order, may be quite different, or they may vanish.", "r²SCAN puts the filled 5f levels of neptunium too high and the empty ones too low, so the real gap may be much wider than r²SCAN's.", "r²SCAN can choose the wrong magnetic order, or give one to a crystal that really has none."], "caution": "Some of these results are doubtful; see the notes after them.", "values": {"refractive_index_at_long_wavelengths": 3.63, "electronic_permittivity": 13.1, "refractive_index_at_589_nm": 2.62, "refractive_index_at_589_nm_by_polarisation": {"at 13° from c": 2.34, "at 38° from a": 2.62, "at 19° from b": 2.87}, "birefringence_at_long_wavelengths": 2.146, "birefringence_at_589_nm": 0.528, "abbe_number": null, "onset_of_direct_absorption_at_1_per_μm_eV": 0.71, "onset_above_band_gap_eV": 0.14, "onset_of_direct_absorption_at_10_per_μm_eV": 0.75, "direct_absorption_at_589_nm_per_μm": 8.6, "efficiency_of_an_ideal_solar_cell_0.5_μm_thick_by_direct_absorption_percent": 16.7}, "structure": {"cell": {"a": 5.858, "b": 10.004, "c": 5.98, "beta": 109.58}, "sites": [["Na", "2a", 0, 0, 0], ["Na", "4g", 0, 0.3383, 0], ["Np", "4h", 0, 0.1682, 0.5], ["Ta", "2d", 0, 0.5, 0.5], ["N", "4i", 0.2423, 0, 0.6857], ["N", "8j", 0.2185, 0.3389, 0.6902]], "relaxed_in": "r²SCAN", "starting_structure": "a calculated one from the Alexandria database"}, "ground_state": {"method": "r²SCAN", "program": "dft", "energy_above_hull_meV_per_atom": 12, "magnetic_order": "ferromagnetic", "kind_of_order_is_decided_in_this_method": false}, "notes_on_the_results": {"notes": ["Every transition is moved up by 0.39 eV, which makes the least direct gap 0.71 eV, as in HSE06. The band gap in HSE06 is 0.57 eV, and without phonons nothing is absorbed between the two.", "The transition across r²SCAN's least direct gap is weak: its Kane energy 2|p|²/m is 0.18 eV, as a mean over polarisations. The first transition at that point whose mean Kane energy is 1 eV or more lies 2.69 eV higher. But absorption is strong just above that gap, so the transition across the least direct gap doesn't describe the edge.", "Some polarisation reaches 1 per μm at 0.71 eV, and at 1.62 eV all of them do, a spread of 0.91 eV. The first polarisation lies at 21° from b and the last nearly perpendicular to the ab plane, 88° apart.", "Up to 8 eV, the mean ε₂, smoothed by 0.1 eV, has peaks of 12 at 0.9 eV and 7.8 at 4.0 eV.", "Light of 589 nm lies above the direct gap, so the index there is the real part of a complex one, which we haven't tested and which can change fast with the wavelength. The mean index rises by 0.5338 from 656 to 486 nm, for an Abbe number of 3.0, which doesn't count, since the crystal absorbs at or near those wavelengths.", "Sunlight (AM1.5G) offers 63.8 mA/cm² above the band gap of 0.57 eV, of which a film 500 nm thick on a mirror, with no reflection at its front, absorbs 60.0 by direct transitions. With only the radiative loss of a perfect absorber with that gap, a film's efficiency would be 16.7%. That is as uncertain as the absorption near the edge.", "The shift exceeds the gap that it corrects, so the strength of the absorption near the edge is uncertain. Where that absorption is strong, the index is uncertain too, even at long wavelengths. In a magnet one shift for all transitions is crude, and those within an ion's own shell, which colour many such crystals, are missing. Its magnetic order, with its orbitals, has less symmetry than the given structure, and so adds to any difference between polarisations. Domains, or warmth, would average that part out. With Np, spin–orbit coupling could lower the edge by anything from almost nothing to about 1.2 eV, and no value from this spectrum is corrected for that. If p, d or f levels of Np form a band edge, spin–orbit coupling mixes them, which can brighten a weak or forbidden transition, though not one that parity forbids, and can shrink the spread between polarisations. r²SCAN misplaces the f levels of Np, so the transitions from or to them are unreliable.", "The remaining notes are on the crystal's structure and ground state.", "The magnetic order is undecided, since an order that lay near or below parallel spins in rougher runs has no final run on this structure.", "A distortion to a lower symmetry strains the crystal by up to 0.7% and shifts atoms by up to 0.08 Å, which is averaged out in the structure that is given."]}, "run_times": {"this_property": ["HSE06 single point with band energies, 3 runs (24 atoms, 18 k-points, spin-polarised): from 16 min (bands at 7 k-points) to 36 min (bands at 13 k-points) on 16 vCPUs (Intel Xeon), summing to 67 min.", "PBEsol+U single point, 2 runs (24 atoms, 12 k-points, spin-polarised): 34 s to 8.8 min each on 4 vCPUs (Intel Xeon).", "PBEsol+U search for the lowest filling of the orbitals (24 atoms, 12 k-points, spin-polarised, light settings): 10 min on 4 vCPUs (Intel Xeon).", "r²SCAN single point with independent-particle optics, with its SCF unconverged, 2 runs (24 atoms, 140 k-points, spin-polarised): 9.2 min (130 empty bands) and 16 min (1 k-point for the optics, 86 empty bands) on 16 vCPUs (Intel Xeon).", "r²SCAN single point with independent-particle optics, 2 runs (24 atoms, 140 k-points, spin-polarised): 9.9 min (1 k-point for the optics, 86 empty bands) and 26 min (130 empty bands, k·p interpolation between the k-points) on 32 vCPUs (Intel Xeon).", "Together these used 45 vCPU-hours."]}}